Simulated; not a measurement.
{"formula": "Cu2AlCrO4", "space_group": "P-3m1", "property": "phonon spectrum", "method": {"name": "harmonic phonons by finite displacements in r²SCAN+U", "program": "The DFT code for the forces and phonopy 4.13 for the interpolation, with our own scripts for the force constants and sums", "known_error": "In our tests of r²SCAN on magnetic insulators, mostly with a U, the highest optical frequency at Γ, without any longitudinal shift, was typically 1% from the measured one and at worst 35% (17 crystals), and the entropy, which lacks the spins' part, up to 22% too low (4)."}, "notes": ["The force constants are from frozen waves at 12 distinct wavevectors, on a superlattice that is at least 10 Å across.", "In its magnetic state the force constants repeat in a cell 2 times the primitive one, in which modes are counted.", "The LO–TO splitting is from Born charges and ε∞ found by perturbation theory with PBEsol+U, on the crystal as relaxed in PBEsol+U, with a U of 2.8 eV on Cr, so the longitudinal modes and the highest frequency are less sure than the rest.", "The modes are counted in a larger cell than the crystal's primitive one, and each wave holds several of the crystal's own. So Γ, the zone's boundary and a wave that doubles the cell are here the larger cell's, and no frequency counts as the crystal's value at one of those.", "The sums over the modes are given whether or not the crystal survives to each temperature, and leave out anharmonicity, thermal expansion and the spins' part.", "An instability between the calculated wavevectors could be missed, as could a weak one to a uniform strain.", "The Debye temperature is that of a Debye spectrum with the same mean frequency, and can lie far from the usual one, which rests on the sound waves.", "The dispersion's lines are in the reciprocal axes of the conventional cell, and run from Γ up to the wave that doubles the cell in which modes are counted, so each point also has the modes that are folded onto it. A point with * is interpolated, which is least sure for the lowest branches, and can make a real mode imaginary. At ζ = 0 the longitudinal modes have their shift for that direction. The moments make some equivalent directions unlike. Each line is only one of those, and its indices don't say which.", "Wavevectors q are in the reciprocal axes of the conventional cell.", "The remaining notes are on the crystal's structure and ground state.", "r²SCAN binds monovalent Cu in oxides too weakly against divalent Cu and the metal, by about 0.1 eV for each Cu atom in our test against measurement. So it makes Cu₂O unstable against CuO and Cu, though the real one is stable.", "In our tests on oxides, the gap in r²SCAN with a U missed measured ones by 0.5 eV on average, and was about as often too wide as too narrow.", "r²SCAN+U can choose the wrong magnetic order, or give one to a crystal that really has none."], "caution": "The crystal's structure or ground state is in some doubt; see the notes after the results.", "structure": {"cell": {"a": 2.9, "c": 11.388}, "sites": [["Cu", "2d", "1/3", "2/3", 0.2467], ["Al", "1a", 0, 0, 0], ["Cr", "1b", 0, 0, 0.5], ["O", "2d", "1/3", "2/3", 0.0833], ["O", "2d", "1/3", "2/3", 0.4082]], "relaxed_in": "r²SCAN+U (U = 1 eV on Cr)", "starting_structure": "a calculated one from the Open Quantum Materials Database"}, "values": {"has_imaginary_modes": false, "highest_frequency_cm-1": 849, "dispersion_in_the_larger_cell_cm-1": {"(ζ, 0, 0)": {"ζ = 0": [0, 0, 0, 67, 67, 93, 100, 109, 109, 109, 111, 152, 153, 204, 234, 245, 261, 270, 294, 310, 322, 384, 421, 423, 432, 432, 468, 472, 475, 478, 488, 489, 510, 518, 518, 521, 524, 557, 597, 624, 647, 672, 678, 695, 713, 726, 782, 786], "ζ = 1/4*": [94, 95, 99, 103, 105, 105, 109, 109, 110, 170, 188, 218, 230, 231, 264, 282, 286, 300, 315, 343, 381, 385, 391, 418, 453, 457, 469, 473, 481, 491, 492, 494, 495, 516, 520, 522, 575, 594, 600, 618, 641, 663, 664, 673, 679, 693, 716, 760], "ζ = 1/2": [94, 94, 101, 101, 109, 109, 111, 111, 201, 201, 232, 232, 236, 236, 270, 270, 309, 309, 322, 322, 382, 382, 421, 421, 472, 472, 491, 491, 508, 508, 515, 515, 521, 521, 522, 522, 556, 556, 597, 597, 648, 648, 669, 669, 679, 679, 713, 713]}, "(ζ, ζ, 0)": {"ζ = 0": [0, 0, 0, 67, 67, 93, 100, 109, 109, 109, 111, 152, 153, 204, 234, 245, 261, 270, 294, 310, 322, 384, 421, 423, 432, 432, 471, 472, 475, 478, 486, 488, 510, 518, 518, 524, 524, 557, 597, 622, 647, 672, 678, 695, 713, 726, 782, 786], "ζ = 1/3*": [95, 98, 101, 103, 103, 106, 107, 110, 126, 205, 218, 226, 231, 244, 263, 286, 292, 307, 356, 371, 372, 377, 444, 452, 453, 471, 472, 476, 484, 486, 490, 495, 496, 512, 530, 533, 556, 567, 599, 634, 645, 645, 647, 672, 685, 689, 689, 753], "ζ = 1/2": [94, 94, 101, 101, 109, 109, 111, 111, 201, 201, 232, 232, 236, 236, 270, 270, 309, 309, 322, 322, 382, 382, 421, 421, 472, 472, 491, 491, 508, 508, 515, 515, 521, 521, 522, 522, 556, 556, 597, 597, 648, 648, 669, 669, 679, 679, 713, 713]}, "(0, 0, ζ)": {"ζ = 0": [0, 0, 0, 67, 67, 93, 100, 109, 109, 109, 111, 152, 152, 204, 234, 245, 261, 270, 294, 310, 322, 384, 421, 423, 432, 432, 467, 472, 473, 475, 478, 488, 510, 518, 518, 520, 524, 525, 557, 597, 646, 672, 678, 713, 726, 757, 786, 839], "ζ = 1/4*": [19, 19, 57, 57, 74, 94, 99, 108, 112, 118, 118, 148, 148, 207, 212, 232, 245, 270, 310, 322, 332, 384, 421, 423, 424, 430, 465, 470, 471, 477, 480, 488, 512, 516, 520, 520, 522, 525, 558, 597, 647, 665, 685, 712, 730, 755, 788, 844], "ζ = 1/2": [37, 37, 41, 41, 96, 97, 108, 113, 128, 129, 141, 141, 141, 150, 211, 229, 245, 270, 310, 322, 356, 384, 413, 421, 424, 429, 464, 469, 469, 478, 481, 489, 514, 516, 519, 520, 522, 524, 559, 597, 649, 660, 689, 711, 733, 752, 790, 849]}}, "density_of_states": {"bin_width_cm-1": 50, "percent_of_modes": [0, 7, 11, 4, 7, 6, 5, 5, 6, 13, 10, 6, 4, 9, 4, 1, 0]}, "mean_frequency_cm-1": 396, "mean_frequency_by_element_cm-1": {"Cu": 169, "Al": 410, "Cr": 331, "O": 523}, "debye_temperature_of_the_mean_frequency_K": 760, "widest_gap_cm-1": 0, "zero_point_energy_meV_per_atom": 73.7, "vibrational_free_energy_meV_per_atom": {"50 K": 74, "100 K": 72, "200 K": 64, "298 K": 49, "600 K": -30, "1000 K": -189}, "vibrational_entropy_J_per_K_mol_atoms": {"50 K": 1.2, "100 K": 4.3, "200 K": 11.2, "298 K": 17.5, "600 K": 32.0, "1000 K": 44.1}, "isochoric_heat_capacity_J_per_K_mol_atoms": {"50 K": 2.7, "100 K": 6.7, "200 K": 13.6, "298 K": 18.0, "600 K": 22.8, "1000 K": 24.1}, "isochoric_specific_heat_at_298_K_J_per_g_K": 0.535, "mean_on_site_force_constant_N_per_m": {"Cu": 170, "Al": 298, "Cr": 400, "O": 278}, "rms_displacement_along_one_axis_at_298_K_Å": {"Cu": 0.092, "Al": 0.06, "Cr": 0.057, "O": 0.065}, "rms_displacement_along_one_axis_at_0_K_Å": {"Cu": 0.046, "Al": 0.043, "Cr": 0.035, "O": 0.049}, "rms_displacement_by_axis_at_298_K_Å": {"Cu": {"c": 0.056, "perpendicular to c": 0.106}, "Al": {"c": 0.065, "perpendicular to c": 0.058}, "Cr": {"c": 0.059, "perpendicular to c": 0.057}, "O": {"c": 0.06, "perpendicular to c": 0.068}}}, "ground_state": {"method": "r²SCAN+U", "program": "dft", "energy_above_hull_meV_per_atom": 9, "magnetic_order": "antiferromagnetic"}, "notes_on_the_results": {"notes": ["At Γ the optical modes are at 67, 67, 93, 100, 109, 109, 109, 111, 152, 152, 204, 234, 245, 261, 270, 294, 310, 322, 384, 421, 423, 432, 432, 467, 472, 473, 475, 478, 488, 510, 518, 518, 520, 524, 525, 557, 597, 646, 672, 678, 695, 713, 726, 782 and 786 cm⁻¹. That is without the field of a longitudinal wave, with which the highest is 839 cm⁻¹.", "On the zone's boundary, where a wave doubles the cell, the lowest mode at each point is 37 cm⁻¹ at q = (0, 0, 1/2), 94 cm⁻¹ at q = (1/2, 0, 0), 94 cm⁻¹ at q = (1/4, 0, 0), 95 cm⁻¹ at q = (1/4, 1/4, 0), 95 cm⁻¹ at q = (0, 1/4, 1/2), 97 cm⁻¹ at q = (1/2, 0, 1/2) and 98 cm⁻¹ at q = (1/4, 1/4, 1/2). The softest has 43% of its kinetic energy on Cr, 31% on Cu and 26% on O, and moves the atoms mostly perpendicular to c.", "The spectrum has no gap wider than 6 cm⁻¹.", "The forces are those of its calculated antiferromagnetic order at 0 K.", "The remaining notes are on the crystal's structure and ground state.", "A non-collinear magnetic order, of which none was calculated, is likely to be lower.", "In its magnetic order, a distortion strains the crystal by up to 0.2% and shifts atoms by up to 0.02 Å, which is averaged out in the structure that is given."]}, "run_times": {"this_property": ["r²SCAN+U single point, 162 runs (spin-polarised): from 19 s (32 atoms, 64 k-points) to 3.2 min (128 atoms, 16 k-points) on 16 vCPUs (AMD EPYC), summing to 4.1 h.", "PBEsol+U single point (32 atoms, 35 k-points, spin-polarised): 17 s on 4 vCPUs (AMD EPYC).", "PBEsol+U single point (32 atoms, 120 k-points, spin-polarised): 26 s on 16 vCPUs (AMD EPYC).", "PBEsol+U relaxation (32 atoms, 35 k-points, spin-polarised, 6 steps): 17 s on 16 vCPUs (AMD EPYC).", "PBEsol+U single point with band energies, 3 runs (32 atoms, 120 k-points, spin-polarised): from 24 s (bands at 17 k-points) to 56 s (bands at 80 k-points) on 16 vCPUs (AMD EPYC), summing to 2.0 min.", "PBEsol+U DFPT permittivity and Born charges with their ground state (32 atoms, 48 k-points, further k-points of its own for the field's response, spin-polarised): 1.8 min on 16 vCPUs (AMD EPYC).", "phonopy, phonon spectrum and thermal properties from given force constants (16 atoms): 12 s on 4 vCPUs (Intel Xeon).", "phonopy, phonon density of states from given force constants (16 atoms): 5 s on 4 vCPUs (Intel Xeon).", "phonopy, phonon dispersion from given force constants (16 atoms): 2 s on 4 vCPUs (Intel Xeon).", "Together these used 67 vCPU-hours."]}}